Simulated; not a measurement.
{"formula": "Rb3Ag2PbCl9", "space_group": "P-3m1", "property": "electric field gradients and quadrupole couplings", "method": {"name": "r²SCAN+rVV10", "program": "dft", "known_error": "In our tests on 74 crystals, 83 quadrupole couplings of various elements lay typically 10% from the measured ones, and within 25% four times in five, though small ones can be far off."}, "notes": ["The gradients are for atoms at rest. Vzz is the tensor's principal value of largest size. A coupling is the size of eQVzz/h, for the isotope's tabulated quadrupole moment Q (Stone, IAEA, INDC(NDS)-0833, 2021). A site's number counts its element's sites in the structure's order.", "Spin–orbit coupling is left out, which can move the gradients at and beside Pb. In our tests it moved some heavy elements' by next to nothing, and Bi's in Bi₂Se₃ by over half.", "We haven't compared a gradient at Pb with measurement, so the known error doesn't cover it."], "caution": "Some of these results are doubtful; see the notes after them.", "structure": {"cell": {"a": 7.334, "c": 9.075}, "sites": [["Rb", "1a", 0, 0, 0], ["Rb", "2d", "1/3", "2/3", 0.3082], ["Ag", "2d", "1/3", "2/3", 0.8427], ["Pb", "1b", 0, 0, 0.5], ["Cl", "3e", 0.5, 0, 0], ["Cl", "6i", 0.1711, 0.8289, 0.6714]], "relaxed_in": "r²SCAN+rVV10", "starting_structure": "a calculated one from the Alexandria database"}, "values": {"sites": {"Rb1": {"Vzz_1e21_V_per_m2": 1.05, "asymmetry": 0.0, "isotope": "87Rb", "quadrupole_coupling_size_MHz": 3.4, "highest_NQR_line_MHz": 1.7}, "Rb2": {"Vzz_1e21_V_per_m2": -0.36, "asymmetry": 0.0, "isotope": "87Rb", "quadrupole_coupling_size_MHz": 1.16, "highest_NQR_line_MHz": 0.58}, "Ag": {"Vzz_1e21_V_per_m2": -0.06, "asymmetry": 0.0}, "Pb": {"Vzz_1e21_V_per_m2": -0.53, "asymmetry": 0.0}, "Cl1": {"Vzz_1e21_V_per_m2": 16.0, "asymmetry": 0.01, "Vzz_axis": "towards a neighbouring Ag", "isotope": "35Cl", "quadrupole_coupling_size_MHz": 31.5, "highest_NQR_line_MHz": 15.8}, "Cl2": {"Vzz_1e21_V_per_m2": 16.2, "asymmetry": 0.02, "Vzz_axis": "along its bonds to Ag and Pb", "isotope": "35Cl", "quadrupole_coupling_size_MHz": 32.0, "highest_NQR_line_MHz": 16.0}}}, "ground_state": {"method": "r²SCAN+rVV10", "program": "dft", "energy_above_hull_meV_per_atom": 37, "magnetic_order": "none"}, "notes_on_the_results": {"notes": ["By Löwdin's projections, Cl1's p orbital along the axis of Vzz holds 1.71 electrons, and the two across it 1.96 each on average; Cl2's p orbital along the axis of Vzz holds 1.65 electrons, and the two across it 1.95 each on average. These counts move charge from anions to cations, so they compare only between sites with like neighbours, and to about 0.03 electron. In our tests such counts followed large changes of a gradient, but not always those of about 10%.", "At Rb1, Rb2, Ag and Pb, a coarser mesh of k-points may change the gradient by up to a quarter, or by 0.04 × 10²¹ V/m² where it is small.", "The remaining notes are on the crystal's structure and ground state.", "The ground state's Fermi level lies about 1.0 eV below a gap of about 2.6 eV, with 2 holes between them for every 15 atoms.", "In our runs, under 1% of the halogen-rich crystals that began from a measured structure were metals without moments. So the real crystal may distort, split its valences or take moments, and have a gap, though HSE06 seldom opened one in such a metal's own structure."]}, "run_times": {"this_property": ["r²SCAN+rVV10 single point with electric field gradients, 2 runs (15 atoms): 15 s (288 k-points) and 17 s (525 k-points) on 16 vCPUs (Intel Xeon).", "r²SCAN+rVV10 single point (15 atoms, 288 k-points): 10 s on 16 vCPUs (AMD EPYC).", "Together these used 11 vCPU-minutes."]}}